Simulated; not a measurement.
{"formula": "NiRh2Ga3", "space_group": "P4/mmm", "property": "relaxed structure and formation energy", "method": {"name": "r²SCAN", "program": "dft", "known_error": "On alloys and other crystals with few anions or none in our tests, it missed measured formation enthalpies by 0.05 eV per atom and volumes by 1.5% on average. Its competing phases and elements may have used any of our builds. Put on one zero, their energies agreed within 0.13 meV per atom in nine of ten, but about one magnetic run in fifty ended in another state."}, "notes": ["A learned potential took the relaxation's first steps, and DFT finished it. No distortion of lower symmetry was looked for, except any that an order of spins or orbitals brings, so the crystal may be unstable against one.", "The hull is built from a list of measured and predicted phases of these elements, in the same method. Most of those were relaxed by a learned potential and then loosely by DFT, which in a few left the potential's cell as it was.", "In our tests the cohesive energies of 22 transition metals missed by 0.4 eV per atom on average, and a compound carries its elements' errors in proportion.", "The states at the Fermi level are averaged over about 0.1 eV.", "A label such as Ga1 counts that element's sites, in the structure's order.", "The formation energy is relative to ferromagnetic fcc Ni, fcc Rh and α-Ga.", "Our list of phases has no other structure of this formula, so none was compared."], "values": {"formation_energy_eV_per_atom": -0.588, "energy_above_hull_meV_per_atom": 31, "cohesive_energy_eV_per_atom": 4.6, "band_gap_eV": 0.0, "states_at_fermi_level_per_eV_per_atom": 0.46, "unenhanced_sommerfeld_coefficient_mJ_per_K2_per_mol_of_atoms": 1.07, "density_g_per_cm3": 10.07, "volume_Å3_per_atom": 13.02, "magnetic_order": "none", "dimensions_of_bonding": 3, "is_polar": false, "nearest_neighbours_Å": {"Ni–Ga": 2.51, "Rh–Ga": 2.6}, "neighbours": {"Ni": "8 Ga at 2.51 Å and 2 Rh at 2.84 Å", "Rh": "8 Ga at 2.60 Å, 1 Ni at 2.84 Å and 5 Rh at 3.00 Å", "Ga1": "8 Rh at 2.60 Å and 6 Ga at 3.00 Å", "Ga2": "4 Ni at 2.51 Å, 4 Rh at 2.60 Å and 6 Ga (1 at 2.68 and 5 at 3.00 Å)"}, "shortest_distances_of_other_pairs_Å": {"Ni–Ni": 3.0}, "lowest_mixture_of_other_formulas": [{"formula": "RhGa", "space_group": "Pm-3m", "share_of_atoms": 0.667, "formation_energy_eV_per_atom": -0.727, "structure_is_from": "the Materials Project"}, {"formula": "NiGa", "space_group": "P6/mmm", "share_of_atoms": 0.333, "formation_energy_eV_per_atom": -0.402, "structure_is_by_analogy": true}], "energy_above_that_mixture_meV_per_atom": 31}, "structure": {"cell": {"a": 2.999, "c": 8.682}, "sites": [["Ni", "1a", 0, 0, 0], ["Rh", "2g", 0, 0, 0.3271], ["Ga", "1d", 0.5, 0.5, 0.5], ["Ga", "2h", 0.5, 0.5, 0.1542]], "relaxed_in": "r²SCAN", "before_relaxation": {"source": "a calculated one from the Alexandria database", "space_group": "P4/mmm", "cell": {"a": 2.99, "c": 9.095}, "sites": [["Ni", "1a", 0, 0, 0], ["Rh", "2g", 0, 0, 0.3287], ["Ga", "1d", 0.5, 0.5, 0.5], ["Ga", "2h", 0.5, 0.5, 0.1558]]}}, "notes_on_the_results": {"notes": ["The NiGa in the mixture lies 41 meV per atom below a measured form, which is in space group Pm-3m (COD 1523760).", "The relaxed crystal is itself among the listed phases, one from Alexandria.", "No lower state came from starting with parallel or opposed spins."]}, "run_times": {"relaxation_and_ground_state": ["The learned potential PET-OMat, first guess at the structure, which DFT may not use (6 atoms): 9 s on 4 vCPUs (Intel Xeon).", "r²SCAN single point, 11 runs: from 5 s (6 atoms, 392 k-points, light settings) to 22 s (12 atoms, 200 k-points, spin-polarised, light settings) on 4 vCPUs, summing to 2.1 min.", "r²SCAN relaxation (6 atoms, 486 k-points, 8 steps): 14 s on 4 vCPUs (Intel Xeon).", "r²SCAN single point with band energies (6 atoms, 588 k-points, bands at 256 k-points): 15 s on 4 vCPUs (Intel Xeon).", "Together these used 11 vCPU-minutes."]}}